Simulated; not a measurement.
{"formula": "C16H10Cl2N2O4", "space_group": "P2_1/c", "property": "spin–orbit splittings at the band edges", "method": {"name": "r²SCAN with spin–orbit coupling", "program": "dft", "known_error": "In our tests on 11 semiconductors with no atom heavier than tellurium, r²SCAN's split-off energies were typically 5% under the measured ones (in Carrier and Wei, arXiv:cond-mat/0403409), while its gaps are usually too narrow, and its spin splittings have had only one test against measurement (Sakano et al., arXiv:1205.3005)."}, "notes": ["The bands, and so the gap, were made self-consistent with spin–orbit coupling, with no atom moved.", "The crystal has an inversion, which with time reversal keeps every level twofold, so no band's spins are split.", "Coordinates of k are in the reciprocal axes of the conventional cell."], "caution": "The crystal's structure or ground state is in some doubt; see the notes after the results.", "structure": {"cell": {"a": 7.682, "b": 6.064, "c": 16.648, "beta": 115.32}, "sites": [["C", "4e", 0.0302, 0.0304, 0.0469], ["C", "4e", 0.0275, 0.7293, 0.4288], ["C", "4e", 0.0372, 0.217, 0.6596], ["C", "4e", 0.1479, 0.6091, 0.6155], ["C", "4e", 0.2073, 0.5486, 0.7029], ["C", "4e", 0.3624, 0.1705, 0.948], ["C", "4e", 0.4159, 0.5256, 0.4038], ["C", "4e", 0.4511, 0.1828, 0.0408], ["H", "4e", -0.0014, 0.5628, 0.8188], ["H", "4e", 0.1218, 0.6533, 0.9765], ["H", "4e", 0.2002, 0.1928, 0.2902], ["H", "4e", 0.1952, 0.767, 0.6022], ["H", "4e", 0.2965, 0.6539, 0.7577], ["O", "4e", 0.2415, 0.1956, 0.3974], ["O", "4e", 0.3368, 0.5325, 0.3215], ["N", "4e", 0.1524, 0.1457, 0.2229], ["Cl", "4e", 0.3968, 0.0966, 0.5927]], "relaxed_in": "r²SCAN+rVV10", "starting_structure": "a measured one from the Crystallography Open Database"}, "values": {"r²SCAN_gap_without_the_coupling_eV": 1.15, "r²SCAN_gap_with_the_coupling_eV": 1.15, "valence_top_at": "Γ", "conduction_bottom_at": "zone-boundary point k = (0, 0.5, 0)", "valence_spin_splitting_meV": 0, "valence_spin_splitting_coefficient_α_eV_Å": 0, "conduction_spin_splitting_meV": 0, "conduction_spin_splitting_coefficient_α_eV_Å": 0}, "ground_state": {"method": "r²SCAN+rVV10", "program": "dft", "energy_above_hull_meV_per_atom": 314, "magnetic_order": "none"}, "notes_on_the_results": {"notes": ["Without the coupling, neither edge is a threefold level that lies clear of the other bands, so no split-off energy is given.", "The remaining notes are on the crystal's structure and ground state.", "Its volume ends 5% smaller and its cell's a ends 7% shorter than in the measured structure from which it began. The calculation leaves out thermal and zero-point expansion.", "In our tests on crystals of molecules, so narrow a gap in r²SCAN+rVV10 was typically 25 to 40% narrower than HSE06's, which may itself be too narrow."]}, "run_times": {"this_property": ["r²SCAN single point, 2 runs (68 atoms): 13 s (18 k-points) and 28 s (60 k-points) on 16 vCPUs (Intel Xeon).", "r²SCAN single point with band energies, 3 runs (68 atoms, 18 k-points): from 22 s (bands at 17 k-points) to 34 s (bands at 44 k-points) on 16 vCPUs (Intel Xeon), summing to 83 s.", "r²SCAN+SOC single point with band energies (68 atoms, 18 k-points, with a search for the band edges over many further k-points): 29 s on 16 vCPUs (Intel Xeon).", "Together these used 41 vCPU-minutes."]}}